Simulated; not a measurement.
{"formula": "MnNi", "space_group": "Pm-3m", "property": "orbital make-up of the electronic states", "method": {"name": "r²SCAN, with Löwdin's projections of the states", "program": "our DFT code", "known_error": "In our tests on 61 crystals, our DFT code and VASP agreed within 0.05 eV on a centre and 1 point on a share nine times in ten, but another choice of orbitals often changes a share by 10 to 60% of itself, and typically moves a centre by 0.1 eV, or by 0.3 for an early metal's d and 0.7 for a metal's p."}, "notes": ["Our DFT code projects the states on free atoms' orbitals, made orthogonal by Löwdin's method, and our own script averages over energy, so counts and shares are approximate.", "A shell's centre is the mean energy of the middle 80% of its filled states, over all its element's atoms, and its marks are the means around their 10% and 90% points. Its count includes its share of the bonds, so a formally empty shell has one too.", "Energies are from the Fermi level, and states are counted down to −12 eV. A shell may have gaps between its marks, so its centre is a mean and needn't be a level. Weight in a distant band can pull a mark far out, and the centre too.", "Densities of states are of both spins, and are converged to about 5%, except beside narrow peaks and in dips. Those at the Fermi level are averaged over about 0.1 eV, so beside a steep edge they take in its tail.", "The rest of the states lies in shells that aren't named, such as most elements' outer s, or in no orbital, as between the atoms. Most metals' empty p shells aren't projected on, so their neighbours' counts and shares take in part of that weight.", "The remaining notes are on the crystal's structure and ground state.", "r²SCAN can give a metal moments that are too large, or that the real one lacks, and can choose the wrong order.", "r²SCAN's large moments on Mn made several metals' volumes over 5% too large in our tests."], "caution": "The crystal's structure or ground state is in some doubt; see the notes after the results.", "structure": {"cell": {"a": 2.921}, "sites": [["Mn", "1a", 0, 0, 0], ["Ni", "1b", 0.5, 0.5, 0.5]], "relaxed_in": "r²SCAN", "starting_structure": "a calculated one from the Alexandria database"}, "values": {"filled_shells": {"Mn 3d": {"electrons_per_atom": 5.6, "centre_eV": -3.09, "lower_mark_eV": -5.0, "upper_mark_eV": -1.6}, "Ni 3d": {"electrons_per_atom": 8.8, "centre_eV": -2.93, "lower_mark_eV": -4.6, "upper_mark_eV": -1.8}}, "states_at_the_fermi_level_per_eV_per_atom": 0.51, "mean_states_per_eV_per_atom_in_ranges_from_the_fermi_level": {"−1.5 to 0 eV": 0.32, "−0.3 to 0 eV": 0.33, "0 to 0.3 eV": 0.72, "0 to 1.5 eV": 0.84}, "shares_at_the_fermi_level_percent": {"Ni 3d": 60, "Mn 3d": 15, "the rest": 25}, "states_at_the_fermi_level_per_eV_per_atom_of_its_element": {"Mn 3d": 0.15, "Ni 3d": 0.61}}, "ground_state": {"method": "r²SCAN", "program": "our DFT code", "energy_above_hull_meV_per_atom": 0, "magnetic_order": "ferromagnetic"}, "notes_on_the_results": {"notes": ["Within 1.5 eV of the Fermi level the density of states, per eV and atom and averaged over about 0.1 eV, is highest (1.30) at the lower end of that range. Within 1.5 eV of the Fermi level it is lowest (0.13) at −0.75 eV.", "The remaining notes are on the crystal's structure and ground state.", "The crystal's relaxation moved far from the starting structure.", "The crystal's relaxation began in space group Pmma with 4 atoms in the primitive cell, and ended within 0.03 Å of the higher symmetry of space group Pm-3m."]}, "run_times": {"this_property": ["Our DFT code, r²SCAN single point with density of states (4 atoms, 972 k-points, 5,632-point k-mesh for the density of states, spin-polarised): 54 s on 16 vCPUs (Intel Xeon)."]}}